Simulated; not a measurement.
{"material": "amorphous SiO₂/largely crystalline HfO₂ with an oxide layer of 75% Lu and 25% Dy", "family": "dipole layers between amorphous silica and largely crystalline hafnia", "design": {"dopant": "Dy", "codopant": "Lu", "share": 75}, "added_cations_1e14_per_cm2": {"Dy": 1.81, "Lu": 5.44}, "method": "Learned potentials made this structure. NEP89 quenched the two films, and PET-MAD relaxed them, and then, with every mass set to 25 u, melted the middle of the stack at 5000 K, held it at 3200 K for 4.5 ps, cooled it to 1400 K in 9 ps and then to 100 K, and relaxed it. r²SCAN in our DFT code at 500 eV (PAW, Γ point, dipole correction) then relaxed it for up to 12 steps, towards 0.12 eV/Å. Atoms tagged 0 stayed where the potentials put them, and those tagged 2 moved as one body. The undoped stacks' and crystalline oxides' values were calculated beforehand in our DFT code, with the same PAW files. A threshold shift is the vacuum step of a blank, which is the same stack with a layer of HfO₂, less this stack's. The learned potential is poor for open 4f shells, so it melted Y in place of Dy, and only the DFT relaxation tells the two apart. There Dy is trivalent, with its 4f electrons held in the core, so their levels are left out of the gap.", "check_against_measurements": "This method missed its check: for six elements, differences between mean shifts were 0.32 V off, where 0.25 was allowed and predicting no change gives 0.44. That supports a large change's direction, and not its size. The other quantities are unchecked. Measured with Dy alone, in other stacks: about −0.25 V from a 1 nm cap, of which an unknown share reached the interface (Van Elshocht et al., Journal of Vacuum Science and Technology B 27, 209, 2009). No measured shift was compared for Lu.", "limits": "There is no silicon channel, gate metal or fixed charge, and the layer was put at the interface by hand. The potentials have no explicit long-range electrostatics. PET-MAD's energies favour large dipoles more than r²SCAN's do, so it probably exaggerates differences between layers. The slab's free faces can set its gap. The melt's height is fixed by an assumed volume for each oxide, which the added thickness mostly repeats.", "note": "This is one small glass. Its step scatters from glass to glass by 0.6 to 1.2 V, depending on the layer, so only the mean of many is a prediction. A state's shares are as our DFT code divides it among the atoms, and another division would give other shares.", "caution": "Some of these results are doubtful; see the notes after them.", "zero_of_the_shifts": "The blank only adds HfO₂ to HfO₂, which should shift nothing, yet its vacuum step lies 0.26 ± 0.05 V from that of the stack with no layer, for an unknown cause. So the zero of these shifts is unsure by about that much, and those from the blank were mostly more negative than the measured ones.", "threshold_shift_of_all_cells_V": {"mean": -0.384, "standard_error": 0.072, "cells": 127, "mean_from_the_stack_with_no_layer": -0.117}, "r2SCAN": {"vacuum_step_hafnia_less_silica_eV": -1.792, "slab_gap_eV": 2.928, "highest_filled_state_shares": {"O": 0.96, "Si": 0.02, "Hf": 0.0, "Lu": 0.02, "Dy": 0.0}, "lowest_empty_state_shares": {"O": 0.4, "Si": 0.0, "Hf": 0.6, "Lu": 0.0, "Dy": 0.0}, "threshold_shift_V": 0.115, "largest_force_left_eV_per_angstrom": 0.183, "dopants": {"Dy": {"effective_coordination_number": 5.67, "oxygen_bond_angstrom": 2.3, "share_of_its_oxygens_on_Si": 0.27, "share_of_its_oxygens_on_Hf": 0.73}, "Lu": {"effective_coordination_number": 5.01, "oxygen_bond_angstrom": 2.188, "share_of_its_oxygens_on_Si": 0.5, "share_of_its_oxygens_on_Hf": 0.58}}, "Si_O_Si_bridges": 42, "oxygens_on_one_Si": 12, "O_O_bonds": 0}, "structure_from_the_learned_potentials": {"cell_angstrom": [10.5, 10.5, 29.0], "elements": "O O O O Si O O Si Si Si O O Si O O O O Si Si O O O O O Si Si O Si O O O O O Si Si Si O Si Si Si Si O O O O O O Si O O O O O O O O O O Si Si Si O O Si O O Si O O O Si O O O Hf O O Hf O O O Hf O O Hf O Hf Hf O O O O Hf Hf Hf O O O Hf Hf O O O O O O O Hf Hf Hf Hf O O Hf Hf O O O O Hf O O Hf Hf O Hf O Hf O O O Hf O O O O O O Hf O O O O O O Lu O Dy O O O O Lu Lu O Dy Lu Lu O O Lu O O O", "tags": "01001011111001110110111010011010100000000111001001101010000100000110111021211212122221222112111221122222221111111222111112112112121212122222121111111111111111111111", "positions_angstrom": [[6.782, 2.084, 7.454], [10.481, 9.971, 12.583], [2.41, 1.189, 8.252], [6.141, 0.869, 5.214], [2.806, 7.615, 14.132], [6.708, 7.78, 6.483], [8.148, 2.912, 11.064], [9.682, 2.453, 10.904], [10.334, 5.18, 9.754], [0.27, 0.925, 13.224], [3.692, 4.35, 12.612], [4.824, 8.987, 5.335], [7.979, 6.825, 6.901], [5.707, 2.744, 11.96], [4.581, 6.353, 9.584], [9.103, 8.574, 10.712], [10.348, 5.186, 8.136], [2.78, 0.366, 9.628], [8.392, 7.396, 9.83], [9.706, 1.882, 7.857], [0.092, 2.24, 12.25], [10.001, 3.798, 16.588], [10.451, 3.625, 10.133], [5.014, 4.557, 7.651], [6.903, 1.848, 11.313], [10.426, 5.354, 6.521], [1.465, 5.712, 6.069], [0.888, 6.327, 12.328], [2.103, 9.305, 9.317], [2.702, 5.34, 8.347], [0.942, 5.92, 10.736], [10.083, 3.88, 5.964], [2.115, 0.686, 11.058], [9.359, 0.531, 8.691], [7.016, 2.098, 5.841], [4.957, 0.007, 5.943], [5.346, 5.989, 5.393], [6.513, 0.741, 8.311], [1.21, 9.049, 7.975], [5.143, 7.518, 6.002], [9.977, 2.309, 6.31], [6.851, 7.459, 10.241], [1.729, 3.83, 15.447], [0.776, 5.103, 13.378], [9.336, 6.486, 6.025], [7.905, 10.429, 8.33], [4.205, 10.297, 10.109], [2.366, 6.455, 7.22], [0.948, 1.643, 5.975], [9.76, 1.267, 14.458], [6.408, 1.268, 9.858], [7.331, 5.355, 7.09], [10.209, 7.371, 12.684], [8.602, 1.874, 5.501], [4.243, 3.802, 10.11], [1.222, 7.476, 7.765], [6.362, 3.542, 5.441], [3.753, 7.246, 6.866], [2.174, 0.802, 6.655], [5.516, 6.792, 10.813], [5.979, 4.816, 6.371], [10.334, 9.829, 8.25], [5.356, 10.391, 7.54], [4.13, 4.898, 8.968], [1.809, 9.721, 6.627], [2.305, 7.162, 12.579], [4.885, 4.073, 11.623], [3.577, 0.885, 5.835], [9.632, 0.99, 10.202], [5.854, 5.407, 11.608], [9.414, 8.74, 12.323], [8.545, 7.534, 8.221], [7.417, 5.43, 21.959], [7.114, 2.424, 15.774], [2.165, 6.549, 22.256], [2.165, 7.013, 20.038], [7.352, 6.493, 17.75], [9.167, 1.298, 22.257], [9.267, 1.422, 20.138], [7.415, 7.956, 21.767], [4.027, 2.324, 14.857], [3.915, 3.966, 23.356], [3.907, 2.709, 21.773], [5.665, 7.922, 23.719], [2.165, 1.301, 22.257], [5.117, 0.476, 16.577], [5.667, 6.548, 22.251], [3.914, 9.215, 23.354], [2.168, 5.115, 23.786], [5.403, 10.277, 14.052], [3.796, 2.023, 18.078], [0.412, 7.956, 21.77], [5.464, 0.213, 18.513], [0.478, 5.491, 15.718], [3.568, 3.033, 19.726], [5.668, 5.114, 23.779], [0.413, 2.707, 21.774], [5.542, 1.56, 20.137], [5.292, 2.811, 16.373], [5.666, 1.298, 22.256], [9.166, 2.671, 23.727], [2.163, 7.923, 23.725], [5.665, 10.362, 23.782], [2.166, 10.364, 23.783], [3.915, 0.184, 21.963], [7.415, 2.706, 21.771], [0.197, 6.691, 17.518], [3.695, 0.383, 14.943], [7.386, 7.381, 19.542], [0.197, 2.991, 19.629], [4.037, 7.788, 19.532], [2.199, 0.395, 16.425], [9.061, 6.0, 15.465], [0.415, 9.211, 23.354], [7.416, 9.211, 23.352], [9.166, 10.361, 23.784], [0.376, 1.592, 18.107], [0.727, 9.515, 18.83], [5.599, 6.557, 20.15], [7.43, 2.514, 19.637], [9.211, 6.597, 20.159], [7.416, 0.181, 21.965], [0.334, 7.507, 19.288], [2.15, 0.37, 18.375], [9.165, 7.92, 23.722], [9.326, 0.014, 18.319], [2.193, 1.576, 20.12], [7.417, 3.964, 23.352], [5.7, 4.699, 16.052], [9.164, 5.114, 23.781], [6.246, 3.393, 18.311], [0.416, 3.963, 23.358], [8.838, 8.624, 18.704], [5.664, 2.674, 23.724], [3.92, 7.14, 17.769], [0.416, 0.18, 21.964], [0.418, 5.428, 21.965], [2.164, 2.673, 23.729], [9.167, 6.547, 22.252], [3.907, 7.958, 21.769], [8.944, 3.808, 19.15], [3.914, 5.432, 21.964], [3.664, 9.787, 19.07], [6.041, 8.888, 19.078], [2.894, 9.243, 13.822], [3.084, 9.194, 11.541], [6.746, 8.121, 15.601], [7.591, 0.596, 14.571], [4.884, 7.923, 11.78], [9.052, 10.086, 16.456], [1.928, 4.038, 19.429], [8.153, 8.877, 13.319], [2.164, 3.384, 13.454], [0.608, 2.092, 15.951], [1.729, 7.042, 15.162], [7.972, 4.443, 16.835], [6.043, 8.391, 13.595], [5.338, 6.716, 16.363], [1.732, 1.241, 13.924], [4.333, 7.216, 14.522], [8.629, 7.84, 16.451], [8.966, 5.926, 10.21], [7.447, 0.842, 18.452], [7.429, 0.857, 12.444]]}, "structure_after_r2SCAN": {"cell_angstrom": [10.5, 10.5, 29.0], "elements": "O O O O Si O O Si Si Si O O Si O O O O Si Si O O O O O Si Si O Si O O O O O Si Si Si O Si Si Si Si O O O O O O Si O O O O O O O O O O Si Si Si O O Si O O Si O O O Si O O O Hf O O Hf O O O Hf O O Hf O Hf Hf O O O O Hf Hf Hf O O O Hf Hf O O O O O O O Hf Hf Hf Hf O O Hf Hf O O O O Hf O O Hf Hf O Hf O Hf O O O Hf O O O O O O Hf O O O O O O Lu O Dy O O O O Lu Lu O Dy Lu Lu O O Lu O O O", "tags": "01001011111001110110111010011010100000000111001001101010000100000110111021211212122221222112111221122222221111111222111112112112121212122222121111111111111111111111", "positions_angstrom": [[6.782, 2.084, 7.454], [10.371, 9.772, 12.532], [2.41, 1.189, 8.252], [6.141, 0.869, 5.214], [2.623, 7.313, 14.042], [6.708, 7.78, 6.483], [8.058, 2.868, 11.086], [9.577, 2.386, 10.94], [10.211, 5.083, 9.725], [0.103, 0.709, 13.212], [3.592, 4.21, 12.662], [4.824, 8.987, 5.335], [7.979, 6.825, 6.901], [5.64, 2.71, 11.967], [4.634, 6.35, 9.486], [9.133, 8.415, 10.686], [10.348, 5.186, 8.136], [2.742, 0.411, 9.662], [8.342, 7.302, 9.808], [9.706, 1.882, 7.857], [-0.093, 2.089, 12.324], [10.108, 3.408, 16.858], [10.38, 3.546, 10.179], [5.014, 4.557, 7.651], [6.82, 1.795, 11.325], [10.426, 5.354, 6.521], [1.465, 5.712, 6.069], [0.741, 6.136, 12.261], [2.057, 9.328, 9.345], [2.702, 5.34, 8.347], [0.789, 5.885, 10.65], [10.083, 3.88, 5.964], [2.034, 0.812, 11.046], [9.359, 0.531, 8.691], [7.016, 2.098, 5.841], [4.957, 0.007, 5.943], [5.346, 5.989, 5.393], [6.513, 0.741, 8.311], [1.21, 9.049, 7.975], [5.143, 7.518, 6.002], [9.977, 2.309, 6.31], [6.831, 7.447, 10.324], [1.564, 3.487, 15.206], [0.641, 4.832, 13.19], [9.336, 6.486, 6.025], [7.905, 10.429, 8.33], [4.135, 10.296, 10.174], [2.366, 6.455, 7.22], [0.948, 1.643, 5.975], [9.626, 0.962, 14.494], [6.35, 1.244, 9.856], [7.331, 5.355, 7.09], [10.069, 7.16, 12.724], [8.602, 1.874, 5.501], [4.179, 3.821, 10.131], [1.222, 7.476, 7.765], [6.362, 3.542, 5.441], [3.753, 7.246, 6.866], [2.174, 0.802, 6.655], [5.464, 6.752, 10.774], [5.979, 4.816, 6.371], [10.334, 9.829, 8.25], [5.356, 10.391, 7.54], [4.13, 4.898, 8.968], [1.809, 9.721, 6.627], [2.165, 6.935, 12.481], [4.794, 4.031, 11.661], [3.577, 0.885, 5.835], [9.565, 0.943, 10.218], [5.731, 5.399, 11.654], [9.316, 8.535, 12.305], [8.545, 7.534, 8.221], [6.927, 4.721, 21.7], [7.011, 1.893, 15.96], [1.675, 5.84, 21.996], [1.683, 6.316, 19.805], [7.092, 5.83, 17.513], [8.677, 0.588, 21.998], [8.782, 0.819, 19.882], [6.925, 7.247, 21.508], [3.875, 1.935, 14.856], [3.425, 3.256, 23.096], [3.417, 2.0, 21.513], [5.176, 7.213, 23.459], [1.675, 0.591, 21.998], [4.886, -0.053, 16.416], [5.178, 5.839, 21.991], [3.425, 8.506, 23.094], [1.678, 4.406, 23.526], [5.259, 9.91, 13.949], [3.322, 1.132, 17.945], [-0.078, 7.246, 21.51], [4.964, -0.524, 18.315], [0.406, 5.103, 15.645], [3.264, 2.338, 19.458], [5.179, 4.405, 23.52], [-0.076, 1.997, 21.515], [5.057, 0.744, 19.944], [5.121, 2.31, 16.357], [5.177, 0.589, 21.996], [8.676, 1.961, 23.468], [1.673, 7.213, 23.466], [5.176, 9.653, 23.523], [1.677, 9.655, 23.524], [3.425, -0.526, 21.704], [6.925, 1.997, 21.512], [-0.126, 6.293, 17.348], [3.514, 0.001, 14.864], [6.935, 6.705, 19.294], [-0.233, 2.393, 19.258], [3.567, 6.981, 19.23], [1.906, -0.139, 16.242], [8.972, 5.378, 15.293], [-0.074, 8.502, 23.095], [6.926, 8.501, 23.093], [8.677, 9.652, 23.525], [-0.073, 0.927, 17.855], [0.203, 8.927, 18.722], [5.164, 5.846, 19.911], [6.89, 1.863, 19.42], [8.75, 5.914, 19.912], [6.927, -0.528, 21.706], [-0.136, 6.965, 19.183], [1.703, -0.31, 18.204], [8.675, 7.21, 23.462], [8.854, -0.569, 18.141], [1.704, 0.864, 19.897], [6.928, 3.255, 23.093], [5.645, 4.113, 15.902], [8.675, 4.404, 23.522], [5.28, 2.8, 18.472], [-0.073, 3.254, 23.099], [8.349, 8.04, 18.548], [5.175, 1.964, 23.464], [3.545, 6.166, 17.533], [-0.073, -0.53, 21.705], [-0.072, 4.719, 21.706], [1.675, 1.964, 23.47], [8.678, 5.838, 21.993], [3.417, 7.249, 21.51], [8.343, 3.127, 18.836], [3.425, 4.723, 21.705], [3.157, 8.943, 18.726], [5.54, 8.106, 18.715], [2.687, 8.94, 13.759], [2.963, 9.102, 11.491], [6.543, 7.492, 15.437], [7.455, 0.2, 14.506], [4.701, 7.835, 11.686], [8.653, 9.493, 16.265], [1.566, 3.303, 19.162], [8.006, 8.68, 13.238], [1.98, 3.093, 13.176], [0.609, 1.708, 15.882], [1.55, 6.712, 15.07], [7.96, 3.907, 16.639], [5.898, 8.018, 13.514], [5.118, 6.087, 16.183], [1.592, 0.969, 13.846], [4.136, 6.876, 14.41], [8.405, 7.272, 16.288], [8.797, 5.775, 10.133], [6.927, 0.2, 18.277], [7.34, 0.789, 12.445]]}, "notes_on_the_results": {"known_limit": "Where our DFT code holds a lanthanide's 4f shell in the core, it uses pslibrary's PAW files with an added f projector. That projector was set by agreement with VASP, so a repeat in VASP isn't wholly independent. "}, "run_times": ["melt and quench of 2 cells with the learned potential PET-MAD, 64 runs (164 atoms): 2,667 to 5,602 s each on 4 vCPUs (AMD EPYC, Intel Xeon).", "r²SCAN relaxation in our DFT code, 127 runs (164 atoms): 112 to 2,844 s each on 16 vCPUs (AMD EPYC, Intel Xeon).", "HSE06 single point in our DFT code, 4 runs (164 atoms): 563 to 2,771 s each on 16 vCPUs (AMD EPYC, Intel Xeon)."]}